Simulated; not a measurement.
{"formula": "Zr2MnFe3", "space_group": "P6_3/mmc", "property": "magnetocrystalline anisotropy and orbital moments", "method": {"name": "r²SCAN with spin–orbit coupling, in the projected form, by second variation, summed by tetrahedra, without the spins' canting", "program": "dft", "known_error": "On 20 ferromagnetic metals in our tests, given their measured structures and orders, it had the measured easy direction for 16 and the anisotropy constant within a factor of two for 10, but another order can reverse its sign. r²SCAN has no unique form for spins that can tilt. On 60 random magnets with small cells, in the DFT code but with smearing, older PAW data and coarser k-meshes, the spin–orbit part in its multicollinear form, which we trust less, differed from the projected form's by a median of 21%, and had the other sign for 6."}, "notes": ["The anisotropy field is 2K/M, the magnetic hardness is √(K/μ₀M²), and the bound on the energy product is for a coercivity as large as that field.", "The anisotropy is for 0 K, and includes the dipolar energy. We haven't tested the orbital moments against measurements.", "The remaining notes are on the crystal's structure and ground state.", "r²SCAN puts the magnetic metals Cr, Fe and Co too low in energy beside many of their compounds, so one that has been made can seem unstable, most of all where that element is among its competing phases.", "r²SCAN can give a metal moments that are too large, or that the real one lacks, and can choose the wrong order."], "caution": "The crystal's structure or ground state is in some doubt; see the notes after the results.", "values": {"anisotropy_constant_MJ_per_m3": 1.01, "anisotropy_energy_meV_per_magnetic_atom": 0.14, "easy_axis": "c", "direction_is_clear_of_the_k_point_error": true, "anisotropy_field_T": 2.7, "magnetic_hardness_parameter": 1.21, "bound_on_the_energy_product_kJ_per_m3": 173, "spin_magnetisation_T": 0.93, "orbital_moments_μB": {"spins along c": {"Zr": -0.019, "Mn": -0.005, "Fe": 0.045}, "spins along a": {"Zr": -0.023, "Mn": 0.001, "Fe": 0.043}}}, "structure": {"cell": {"a": 5.009, "c": 8.428}, "sites": [["Zr", "4f", "1/3", "2/3", 0.064], ["Mn", "2a", 0, 0, 0], ["Fe", "6h", 0.8326, 0.6652, 0.25]], "relaxed_in": "r²SCAN", "starting_structure": "a calculated one from the Alexandria database"}, "ground_state": {"method": "r²SCAN", "program": "dft", "energy_above_hull_meV_per_atom": 23, "magnetic_order": "ferrimagnetic"}, "notes_on_the_results": {"notes": ["Spin–orbit coupling is added to the collinear state by second variation. In r²SCAN the spin moments within atomic spheres are Zr −0.81, Mn 3.06, Fe 2.49 μB. The magnetic atoms are taken to be those of Mn and Fe.", "The easy axis is c. Spins at right angles to it, along a, cost 0.144 meV per magnetic atom more, so K = 1.01 MJ/m³, to within about 0.01 from the k-points and how they are summed.", "In meV per magnetic atom, the energy along a less that along c is made of +0.128 from spin–orbit coupling in second variation with smearing, +0.002 from removing the smearing and +0.014 from the dipolar fields between the atoms (without a sample's shape). Half the change in each element's spin–orbit energy is Zr +0.014, Mn −0.012, Fe +0.125. That splits what two elements cause together equally between them, and would add up to the first part if second order were exact.", "Orbital moments are means over a site's atoms, projected on orthogonalised (Löwdin) atomic orbitals, in second variation, and positive where parallel to the atom's spin.", "The dipolar part is summed over the spin density of the run without spin–orbit coupling. It leaves out each atom's field on itself, taking an atom to be all the points that lie nearest to it. With touching spheres as the atoms, it would be +0.015 meV per magnetic atom, in place of +0.014.", "In its projected form, r²SCAN sees the spin density only along the direction that is being tested, so a tilt of the spins away from that direction has no exchange field. Symmetry lets the spins cant when they lie along some of these directions. The projected form leaves out the energy of that canting, which can exceed the whole anisotropy, and reverse its sign.", "The finest k-mesh has 2,560 points. The directions' energies are summed on it by tetrahedra, which have no smearing but converge more slowly with the k-mesh. The density, the spin and orbital moments and the elements' shares have a Gaussian smearing of 0.1 eV. The PAW data and the cutoff, of 561 eV, are the defaults of the DFT code.", "The remaining notes are on the crystal's structure and ground state.", "Another structure of this formula, one from the Materials Project in space group R-3m, lies 18 meV per atom below the crystal."]}, "run_times": {"this_property": ["r²SCAN single point (12 atoms, 320 k-points, spin-polarised): 56 s on 4 vCPUs (Intel Xeon).", "NumPy and SciPy, dipolar sum over the spin density: 12 s on 4 vCPUs (Intel Xeon).", "r²SCAN single point with force-theorem magnetic anisotropy, continued from the converged state (12 atoms, 320 k-points, 2,560-point k-mesh for the non-self-consistent bands, spin-polarised): 8.7 min on 4 vCPUs (Intel Xeon).", "Together these used 39 vCPU-minutes."]}}